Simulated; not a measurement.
{"formula": "Ba6In2O", "space_group": "P2_1/c", "property": "magnetic ground state among collinear orders", "method": {"name": "r²SCAN", "program": "dft", "known_error": "On metals with no moment on V to Ni or in an f shell in our tests, it told rightly whether a magnet has a net moment or is an antiferromagnet in 4 of 7, gave moments to 7 of 18 that have no magnetic order, and made weak magnets' moments several times too large. Its competing phases and elements may have used one too. Put on one zero, their energies agreed within 0.13 meV per atom in nine of ten, but about one magnetic run in fifty ended in another state."}, "notes": ["The polarisation is averaged over about 0.1 eV.", "r²SCAN can give a metal moments that are too large, or that the real one lacks, and can choose the wrong order."], "caution": "Some of these results are doubtful; see the notes after them.", "values": {"magnetic_order": "ferromagnetic", "kind_of_order_is_decided_in_this_method": false, "net_moment_μB_per_formula_unit": 0.91, "magnetisation_T": 0.029, "spin_polarisation_at_fermi_level_percent": 7, "list_of_orders": [{"order": "parallel spins", "energy_meV_per_magnetic_atom": 0}, {"order": "no moments", "energy_meV_per_magnetic_atom": 40}]}, "structure": {"cell": {"a": 8.001, "b": 7.983, "c": 13.874, "beta": 125.32}, "sites": [["Ba", "4e", 0.1576, 0.0043, 0.2369], ["Ba", "4e", 0.2573, 0.743, 0.0395], ["Ba", "4e", 0.2977, 0.2212, 0.0411], ["In", "4e", 0.2587, 0.0208, 0.7487], ["O", "2a", 0, 0, 0]], "relaxed_in": "r²SCAN", "starting_structure": "a calculated one from the Alexandria database"}, "ground_state": {"method": "r²SCAN", "program": "dft", "energy_above_hull_meV_per_atom": 25}, "notes_on_the_results": {"notes": ["By their coarse meshes of k-points, the list's energies can be several meV off.", "The magnetic order is undecided, since no order with opposed spins was tried. The values are for parallel spins. The moment lies between the atoms.", "This is the lowest state found from two collinear starts. The list's distances and energies, per Ba or O atom, are from rougher runs with fewer k-points, on the structure relaxed from parallel spins. With the two compared states relaxed and with the full k-points, the best other state lies 38 meV per Ba or O atom higher. Most of the moment lies outside the spheres of the atoms that count as magnetic, so these energies aren't couplings between those atoms' spins."]}}